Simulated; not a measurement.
{"property": "binding energies and charge levels of a defect pair", "host": "bixbyite Sc₂O₃", "formula": "Sc2O3", "space_group": "Ia-3", "defect": "a vacancy of O next to a vacancy of Sc", "symbol": "v_O–v_Sc", "method": "The defects' values and the gaps are calculated by DFT, and not measured. The main ones are the hybrid HSE06's, with PBE0's and r²SCAN's beside them where those were obtained. The program is the DFT code (and for some runs version 0.2.0), a plane-wave PAW code, at 420 eV, with one mean-value k-point in each supercell. In every functional the cell is held at r²SCAN's lattice, and the host's sites and the distances between them are r²SCAN's. At each charge r²SCAN relaxed many starts in the small cell (sites, bonds made or broken, spins and random moves), and the best of those in the main cell. HSE06 then relaxed the best few at the charges that might be stable, with further starts where a carrier might settle on one atom. PBE0, whose gap is wider, relaxed HSE06's lowest states again. Charged cells have Kumagai and Oba's correction (Phys. Rev. B 89, 195205), by our own code, with the static permittivity. Band edges are the perfect crystal's in the same functional, a hybrid's from a coarse mesh plus r²SCAN's change to a fine one, and they aren't shifted to the measured gap. As a check of the size, r²SCAN's lowest structures were relaxed again in the large cell. There is no spin–orbit coupling, dispersion term or vibrational energy. Each run's spin is collinear and fixed. Open shells with no net spin were tried only on dangling bonds in a covalent crystal, or where some moments had turned over by themselves. Holes on separate anions were mostly tried only with parallel spins, so their net spin is undecided.", "known_error": "Against 60 measured levels of pairs, most of them in Si and none a deep one in an oxide, this method's HSE06 missed by 0.09 eV on average and by at most 0.42, so close levels or spins may be in the wrong order, and 14 of the 60 came out metastable or at or beyond a band's edge. Against 18 measured binding energies HSE06 missed by 0.21 eV on average and by at most 0.74, nearly always binding too strongly. Other functionals' values weren't checked against measurements. Levels in wide-gap oxides and nitrides are probably less sure, since they move with the share of exact exchange. The large cell moved about 95% of r²SCAN's levels and bindings by 0.09 eV or less, though it tends to move a layered host's further. Searching 61 defects again, with three times the random moves, found a lower state in HSE06 for 5 of them, by 0.2 to 0.5 eV, and at 7 of 183 stable charges.", "definitions": "The two parts are nearest neighbours of their kinds of site, and an interstitial lies beside its partner or on an atom beside it. A binding energy is the separate parts' energy less the pair's, so it's positive where they attract. At a fixed charge the parts share it in the cheapest way that their counted states allow, which may leave a hole (h⁺) or an electron (e⁻) to the crystal. At a given Fermi level each has its own stable charge, and electrons come and go at that level. A neutral defect is the lowest of its neutral state and its charged ones with their carriers given to the crystal, at the band's edge or self-trapped. Each charge has the lowest sites, shape and spin that were found for it, so a level may join states on unlike sites. Levels are thermodynamic. Stable charges, structures and unlabelled values are HSE06's. A level at or just beyond an edge is of a localised state, and may lie inside the real gap, above all where HSE06's is too narrow. Another functional's values are for the same charges, from its own valence band, and may lie outside its own gap. They're left out where no such state was obtained in it, or its lowest isn't counted. A state isn't counted if a carrier has over 30% of its weight spread on the far half of the atoms, so shallow, hydrogen-like levels are missing, and such a donor or acceptor shows as charged across the gap. Nor is one in which the host breaks down at an extreme charge, by joining its anions with more holes than the parts bring or by further atoms leaving their sites, though most that have a milder charge's shape do count, as do most pairs with v_O at +2. Such states weren't searched in full. A state's energy is its cell's less the perfect cell's, with its electrons exchanged at the valence band's top and no reservoir for its atoms. Its nearest atoms are in Å from its middle. An atom's moment is the spin in its share of the cell, which can be a neighbour's dangling bond's. A small v is a vacancy.", "notes_with_values_in_HSE06_unless_they_name_another_method": ["Some of these results are doubtful; see the notes after them."], "band_gap_eV": {"HSE06": 5.7, "PBE0": 6.45, "r2SCAN": 4.44}, "binding_energies": {"at_fixed_charge": [{"reaction": "v_O(+2) + v_Sc(0) → v_O–v_Sc(+2)", "binding_eV": {"HSE06": 1.41, "PBE0": 1.41, "r2SCAN": 1.41, "r2SCAN_in_the_large_cell": 1.43}}, {"reaction": "v_O(+2) + v_Sc(-3) → v_O–v_Sc(-1)", "binding_eV": {"HSE06": 2.56, "PBE0": 2.57, "r2SCAN": 2.54, "r2SCAN_in_the_large_cell": 2.49}}, {"reaction": "v_O(+1) + v_Sc(-3) → v_O–v_Sc(-2)", "binding_eV": {"HSE06": 1.34, "PBE0": 1.35, "r2SCAN": 1.36, "r2SCAN_in_the_large_cell": 1.37}}, {"reaction": "v_O(0) + v_Sc(-3) → v_O–v_Sc(-3)", "binding_eV": {"HSE06": 0.15, "PBE0": 0.14, "r2SCAN": 0.22, "r2SCAN_in_the_large_cell": 0.26}}], "by_fermi_level_in_HSE06": [{"fermi_level": "the host's own trapped hole's", "reaction": "v_O(+2) + v_Sc(+2) + 2 e⁻ → v_O–v_Sc(+2)", "doubt": "Undecided, since in HSE06 it would move by -0.5 eV with the rearranged states that aren't counted.", "binding_eV": {"HSE06": 0.21}}, {"fermi_level": "mid-gap", "reaction": "v_O(+2) + v_Sc(-3) → v_O–v_Sc(-1)", "binding_eV": {"HSE06": 2.56}}, {"fermi_level": "the conduction band's bottom", "reaction": "v_O(-1) + v_Sc(-3) → v_O–v_Sc(-3) + e⁻", "binding_eV": {"HSE06": -0.09}}], "between_neutral_defects_in_HSE06": {"binding_eV": {"HSE06": 6.24}, "with_their_carriers_in_the_crystal": []}, "further_apart_in_r2SCAN": {"charge": -1, "about": "Some pairings beyond nearest neighbours, on the nearest pair's kinds of site, each relaxed once at its spin, with no search. A negative energy means that it's bound more strongly.", "pairings": [{"sites_apart_Å": 3.68, "energy_above_the_nearest_pair_eV": {"r2SCAN": 1.46}}, {"sites_apart_Å": 3.9, "energy_above_the_nearest_pair_eV": {"r2SCAN": 1.53}}, {"sites_apart_Å": 4.16, "energy_above_the_nearest_pair_eV": {"r2SCAN": 1.65}}, {"sites_apart_Å": 4.17, "energy_above_the_nearest_pair_eV": {"r2SCAN": 1.64}}, {"sites_apart_Å": 4.18, "energy_above_the_nearest_pair_eV": {"r2SCAN": 1.29}}, {"sites_apart_Å": 4.2, "energy_above_the_nearest_pair_eV": {"r2SCAN": 1.46}}, {"sites_apart_Å": 4.65, "energy_above_the_nearest_pair_eV": {"r2SCAN": 1.32}}, {"sites_apart_Å": 4.8, "energy_above_the_nearest_pair_eV": {"r2SCAN": 0.98}}]}}, "stable_charges_in_HSE06": [2, -1, -2, -3], "charge_transition_levels": [{"transition": "(+2/-1)", "above_valence_band_eV": {"HSE06": 1.39, "PBE0": 1.77, "r2SCAN": 0.58, "r2SCAN_in_the_large_cell": 0.62}, "below_conduction_band_in_HSE06_eV": 4.31}, {"transition": "(-1/-2)", "above_valence_band_eV": {"HSE06": 4.65, "PBE0": 5.03, "r2SCAN": 3.83, "r2SCAN_in_the_large_cell": 3.81}, "below_conduction_band_in_HSE06_eV": 1.05}, {"transition": "(-2/-3)", "above_valence_band_eV": {"HSE06": 5.42, "PBE0": 5.8, "r2SCAN": 4.62, "r2SCAN_in_the_large_cell": 4.6}, "below_conduction_band_in_HSE06_eV": 0.28}], "levels_of_metastable_charges_between": [{"transition": "(+2/+1)", "above_valence_band_eV": {"HSE06": 1.62, "r2SCAN": 0.83}, "below_conduction_band_in_HSE06_eV": 4.08}, {"transition": "(+1/0)", "above_valence_band_eV": {"HSE06": 1.21, "r2SCAN": 0.28}, "below_conduction_band_in_HSE06_eV": 4.49}, {"transition": "(0/-1)", "above_valence_band_eV": {"HSE06": 1.35, "r2SCAN": 0.65}, "below_conduction_band_in_HSE06_eV": 4.35}], "parts_alone": {"v_O": {"stable_charges_in_HSE06": [2, 1, 0, -1], "charge_transition_levels": [{"transition": "(+2/+1)", "above_valence_band_eV": {"HSE06": 3.44, "PBE0": 3.81, "r2SCAN": 2.65, "r2SCAN_in_the_large_cell": 2.69}, "below_conduction_band_in_HSE06_eV": 2.26}, {"transition": "(+1/0)", "above_valence_band_eV": {"HSE06": 4.22, "PBE0": 4.6, "r2SCAN": 3.48, "r2SCAN_in_the_large_cell": 3.49}, "below_conduction_band_in_HSE06_eV": 1.48}, {"transition": "(0/-1)", "above_valence_band_eV": {"HSE06": 5.45, "PBE0": 5.85, "r2SCAN": 4.54, "r2SCAN_in_the_large_cell": 4.53}, "below_conduction_band_in_HSE06_eV": 0.24}], "levels_at_or_just_beyond_an_edge_in_HSE06": [{"transition": "(-1/-2)", "above_valence_band_eV": {"HSE06": 5.73, "PBE0": 6.13, "r2SCAN": 4.87, "r2SCAN_in_the_large_cell": 4.86}, "below_conduction_band_in_HSE06_eV": -0.04, "below_conduction_band_in_PBE0_eV": 0.33}]}, "v_Sc": {"stable_charges_in_HSE06": [2, 1, 0, -3], "charge_transition_levels": [{"transition": "(+2/+1)", "above_valence_band_eV": {"HSE06": 0.69, "PBE0": 1.07, "r2SCAN": 0.02, "r2SCAN_in_the_large_cell": 0.03}, "below_conduction_band_in_HSE06_eV": 5.01}, {"transition": "(+1/0)", "above_valence_band_eV": {"HSE06": 0.89, "PBE0": 1.27, "r2SCAN": 0.24, "r2SCAN_in_the_large_cell": 0.25}, "below_conduction_band_in_HSE06_eV": 4.8}, {"transition": "(0/-3)", "above_valence_band_eV": {"HSE06": 1.77, "PBE0": 2.15, "r2SCAN": 0.96, "r2SCAN_in_the_large_cell": 0.98}, "below_conduction_band_in_HSE06_eV": 3.92}], "levels_of_metastable_charges_between": [{"transition": "(0/-1)", "above_valence_band_eV": {"HSE06": 2.01, "PBE0": 2.39, "r2SCAN": 1.21, "r2SCAN_in_the_large_cell": 1.21}, "below_conduction_band_in_HSE06_eV": 3.69}, {"transition": "(-1/-2)", "above_valence_band_eV": {"HSE06": 1.84, "PBE0": 2.22, "r2SCAN": 0.92, "r2SCAN_in_the_large_cell": 0.94}, "below_conduction_band_in_HSE06_eV": 3.85}, {"transition": "(-2/-3)", "above_valence_band_eV": {"HSE06": 1.47, "PBE0": 1.85, "r2SCAN": 0.76, "r2SCAN_in_the_large_cell": 0.78}, "below_conduction_band_in_HSE06_eV": 4.23}]}}, "states": [{"method": "HSE06", "charge": 2, "stable_for_fermi_levels_eV": [0.0, 1.39], "net_spin_μB": 1, "structure": "A 6-fold site of Sc is empty. A 4-fold site of O is empty. The two empty sites are 2.12 Å apart. Of the host's other atoms, these have drawn together: O–O from 2.84 to 1.30 Å. Of the host's other atoms, these have drawn apart: Sc–O from 2.16 to 3.06 Å and Sc–O from 2.16 to 3.05 Å. Its largest moments, in μB, are 0.48 on O and 0.47 on O.", "energy_eV": {"HSE06": 2711.746}, "of_which_Kumagai_Oba_correction_eV": -0.042, "nearest_atoms": ["O 0.27 2.07 -1.07", "O 1.24 2.08 -0.20", "O -0.51 -0.80 -2.06", "O 1.98 -0.79 0.86", "Sc -1.80 0.82 2.31", "Sc 0.58 -1.83 1.84", "Sc -1.73 -1.88 -0.83", "O 2.50 -0.51 -2.06", "O -0.31 -0.43 3.08", "O -0.32 -2.92 0.30", "O -2.53 1.67 0.65"], "next_state_found": {"method": "HSE06", "higher_by_eV": {"HSE06": 0.92}, "net_spin_μB": 1, "structure": "A 6-fold site of Sc is empty. A 4-fold site of O is empty. The two empty sites are 2.12 Å apart. Of the host's other atoms, these have drawn together: O–O from 2.84 to 1.46 Å. Of the host's other atoms, these have drawn apart: Sc–O from 2.16 to 2.97 Å and Sc–O from 2.16 to 2.98 Å. Its largest moments, in μB, are 0.89 on O."}}, {"method": "HSE06", "charge": 1, "stable_for_fermi_levels_eV": null, "net_spin_μB": 0, "structure": "A 6-fold site of Sc is empty. A 4-fold site of O is empty. The two empty sites are 2.12 Å apart. Of the host's other atoms, these have drawn together: O–O from 2.84 to 1.46 Å. Of the host's other atoms, these have drawn apart: Sc–O from 2.16 to 3.00 Å and Sc–O from 2.16 to 2.97 Å.", "energy_eV": {"HSE06": 2713.364}, "of_which_Kumagai_Oba_correction_eV": -0.127}, {"method": "HSE06", "charge": 0, "stable_for_fermi_levels_eV": null, "net_spin_μB": 1, "structure": "A 6-fold site of Sc is empty. A 4-fold site of O is empty. The two empty sites are 2.08 Å apart. Its largest moments, in μB, are 0.87 on O.", "energy_eV": {"HSE06": 2714.571}, "of_which_Kumagai_Oba_correction_eV": 0}, {"method": "HSE06", "charge": -1, "stable_for_fermi_levels_eV": [1.39, 4.65], "net_spin_μB": 0, "structure": "A 6-fold site of Sc is empty. A 4-fold site of O is empty. The two empty sites are 2.08 Å apart.", "energy_eV": {"HSE06": 2715.916}, "of_which_Kumagai_Oba_correction_eV": 0.31, "nearest_atoms": ["O -1.45 -1.63 0.89", "O 1.07 0.75 -1.88", "Sc -0.56 2.08 2.18", "O -1.99 -1.79 -2.02", "Sc 1.74 2.02 -0.53", "Sc 2.19 -0.27 2.21", "O 0.98 -2.25 -1.63", "O -1.88 1.23 -1.62", "O 3.00 0.92 0.71", "O 0.85 0.97 3.26", "O 0.89 3.11 1.09"], "next_state_found": {"method": "HSE06", "higher_by_eV": {"HSE06": 0.03}, "net_spin_μB": 0, "structure": "A 6-fold site of Sc is empty. A 4-fold site of O is empty. The two empty sites are 2.12 Å apart."}}, {"method": "HSE06", "charge": -2, "stable_for_fermi_levels_eV": [4.65, 5.42], "net_spin_μB": 1, "structure": "A 6-fold site of Sc is empty. A 4-fold site of O is empty. The two empty sites are 2.12 Å apart. Its largest moments, in μB, are 0.29 on Sc, 0.27 on Sc and 0.16 on Sc.", "energy_eV": {"HSE06": 2720.567}, "of_which_Kumagai_Oba_correction_eV": 0.831, "nearest_atoms": ["Sc -0.50 -1.81 -2.22", "Sc 2.03 -1.44 0.75", "Sc 1.69 0.78 -1.82", "O 0.95 -0.43 2.16", "O 1.09 2.08 -0.48", "O -2.03 -0.71 1.77", "O -1.60 2.27 2.05", "O -1.88 1.82 -0.94", "O 0.90 -0.61 -3.25", "O 3.11 -0.26 -0.71", "O -1.39 -2.80 -0.66"], "next_state_found": {"method": "HSE06", "higher_by_eV": {"HSE06": 0.09}, "net_spin_μB": 1, "structure": "A 6-fold site of Sc is empty. A 4-fold site of O is empty. The two empty sites are 2.08 Å apart. Its largest moments, in μB, are 0.33 on Sc, 0.23 on Sc and 0.18 on Sc."}}, {"method": "HSE06", "charge": -3, "stable_for_fermi_levels_eV": [5.42, 5.7], "net_spin_μB": 0, "structure": "A 6-fold site of Sc is empty. A 4-fold site of O is empty. The two empty sites are 2.12 Å apart.", "energy_eV": {"HSE06": 2725.982}, "of_which_Kumagai_Oba_correction_eV": 1.544, "nearest_atoms": ["Sc -0.42 -1.78 -2.15", "Sc 1.95 -1.45 0.68", "Sc 1.65 0.70 -1.77", "O 1.09 2.09 -0.48", "O 0.95 -0.44 2.18", "O -1.60 2.27 2.06", "O -2.05 -0.72 1.78", "O -1.89 1.83 -0.94", "O 0.90 -0.61 -3.33", "O 3.17 -0.23 -0.72", "O -1.44 -2.82 -0.66"], "next_state_found": {"method": "HSE06", "higher_by_eV": {"HSE06": 0.28}, "net_spin_μB": 0, "structure": "A 6-fold site of Sc is empty. A 4-fold site of O is empty. The two empty sites are 2.08 Å apart."}}, {"method": "HSE06", "charge": -4, "stable_for_fermi_levels_eV": null, "net_spin_μB": 1, "structure": "A 6-fold site of Sc is empty. A 4-fold site of O is empty. The two empty sites are 2.12 Å apart. Its largest moments, in μB, are 0.24 on Sc and 0.13 on Sc.", "energy_eV": {"HSE06": 2732.179}, "of_which_Kumagai_Oba_correction_eV": 2.394}, {"method": "HSE06", "charge": -5, "stable_for_fermi_levels_eV": null, "net_spin_μB": 0, "structure": "A 6-fold site of Sc is empty. A 4-fold site of O is empty. The two empty sites are 2.12 Å apart.", "energy_eV": {"HSE06": 2738.362}, "of_which_Kumagai_Oba_correction_eV": 3.328}], "search": {"charges_tried": [-5, -4, -3, -2, -1, 0, 1, 2, 3], "r2SCAN_relaxations_in_the_small_cell": 489, "r2SCAN_relaxations_in_the_main_cell": 52, "HSE06_relaxations": 42}, "host_crystal": {"lattice": "relaxed in r²SCAN", "primitive_cell_Å": ["4.9176 4.9176 4.9176", "4.9176 -4.9176 -4.9176", "-4.9176 4.9176 -4.9176"], "atoms_Å": ["Sc 0.0000 0.0000 0.0000", "Sc 0.0000 4.9176 0.0000", "Sc 0.0000 0.0000 -4.9176", "Sc 4.9176 0.0000 0.0000", "Sc -2.1054 4.9176 -2.4588", "Sc 7.0231 0.0000 -2.4588", "Sc 2.1054 0.0000 -2.4588", "Sc 2.8122 4.9176 -2.4588", "Sc 2.4588 2.8122 0.0000", "Sc 2.4588 2.1054 -4.9176", "Sc 7.3764 2.1054 0.0000", "Sc -2.4588 2.8122 -4.9176", "Sc 0.0000 2.4588 -7.0231", "Sc 4.9176 2.4588 2.1054", "Sc 4.9176 2.4588 -2.8122", "Sc 0.0000 2.4588 -2.1054", "O 0.9392 1.3915 -3.6275", "O 3.9784 3.5261 -1.2901", "O -0.9392 3.5261 -3.6275", "O 5.8568 1.3915 -1.2901", "O 0.9392 8.4438 -1.2901", "O 3.9784 -3.5261 -3.6275", "O -0.9392 6.3091 -1.2901", "O 5.8568 -1.3915 -3.6275", "O 1.2901 5.8568 -3.5261", "O 3.6275 -0.9392 -1.3915", "O 1.2901 3.9784 -1.3915", "O 3.6275 0.9392 -3.5261", "O 3.6275 5.8568 3.5261", "O 1.2901 -0.9392 -8.4438", "O 3.6275 3.9784 1.3915", "O 1.2901 0.9392 -6.3091", "O 1.3915 6.2077 0.9392", "O 3.5261 -1.2901 -5.8568", "O 3.5261 6.2077 -0.9392", "O 1.3915 -1.2901 -3.9784", "O 3.5261 3.6275 -3.9784", "O 1.3915 1.2901 -0.9392", "O 1.3915 3.6275 -5.8568", "O 3.5261 1.2901 0.9392"], "static_permittivity_in_r2SCAN_xx_yy_zz": [15.6, 15.6, 15.6], "supercells": {"small": {"atoms": 80, "nearest_image_Å": 9.8}, "main": {"atoms": 160, "nearest_image_Å": 13.9, "matrix": [[1, 2, 1], [-2, -1, -1], [-1, 0, 1]], "k_point": [-0.02, -0.23, 0.5]}, "large": {"atoms": 320, "nearest_image_Å": 17}}}, "notes_on_the_results": {"notes_with_values_in_HSE06_unless_they_name_another_method": ["v_O–v_Sc(+2) has more bonds between the host's anions than at -1, so its further holes may be held by the rearranged host as much as by the defect.", "v_O–v_Sc(+3) has a state in which atoms of the host have joined or left their sites to take the further holes, which isn't counted. It would lie under the less positive charges for a Fermi level below 0.37 eV.", "v_Sc(+2) has another spin within 0.1 eV, so its spin is undecided.", "v_Sc(+2) has more bonds between the host's anions than at -3, so its further holes may be held by the rearranged host as much as by the defect.", "v_Sc(+1) has another spin within 0.1 eV, so its spin is undecided.", "v_Sc(+1) has more bonds between the host's anions than at -3, so its further holes may be held by the rearranged host as much as by the defect.", "The search of v_Sc(+2) was cut short, or few of its relaxations ended as this defect, so a lower state may be missing.", "v_Sc(+3) has a state in which atoms of the host have joined or left their sites to take the further holes, which isn't counted. It would lie under the less positive charges for a Fermi level below 0.80 eV.", "In HSE06 the host traps a hole by itself, 0.19 eV from the band's edge, so a further one that a defect holds no more than 0.05 eV deeper isn't counted."]}, "run_times": ["search of many r²SCAN relaxations, four at a time, in the small cell, 15 runs (78 to 79 atoms): 900 to 2,935 s each on 16 vCPUs (AMD EPYC).", "r²SCAN relaxation, in the main cell, 61 runs: 52 to 674 s each on 8 vCPUs (AMD EPYC, Intel Xeon).", "HSE06 band edges, in the primitive cell (40 atoms): 11 s on 32 vCPUs (AMD EPYC).", "r²SCAN band edges, in the primitive cell, 2 runs (40 atoms): 11 to 17 s each on 32 vCPUs (AMD EPYC).", "HSE06 relaxation, in the main cell, 43 runs: 6 to 24 s each on one H100.", "r²SCAN relaxation, in the large cell, 5 runs: 5 to 12 s each on one H100.", "PBE0 relaxation, in the main cell, 5 runs: 6 to 11 s each on one H100.", "PBE0 band edges, in the primitive cell (40 atoms): 13 s on 32 vCPUs (AMD EPYC)."]}